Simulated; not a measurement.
{"formula": "NbCo3", "space_group": "P6_3/mmc", "property": "altermagnetism and spin splitting", "method": {"name": "r²SCAN", "program": "dft", "known_error": "Its classing of a given order agreed with a second analysis for all 137 antiferromagnets in our tests, so it is as sure as the calculated order and structure."}, "notes": ["The remaining notes are on the crystal's structure and ground state.", "r²SCAN puts the magnetic metals Cr, Fe and Co too low in energy beside many of their compounds, so one that has been made can seem unstable, most of all where that element is among its competing phases.", "r²SCAN can give a metal moments that are too large, or that the real one lacks, and can choose the wrong order."], "caution": "The crystal's structure or ground state is in some doubt; see the notes after the results.", "values": {"is_altermagnet": false, "largest_spin_moment_within_a_sphere_μB": 1.22, "best_other_order_less_best_altermagnet_meV_per_magnetic_atom": -21}, "structure": {"cell": {"a": 5.147, "c": 4.207}, "sites": [["Nb", "2c", "1/3", "2/3", 0.25], ["Co", "6h", 0.8405, 0.681, 0.25]], "relaxed_in": "r²SCAN", "starting_structure": "a calculated one from the Materials Project"}, "ground_state": {"method": "r²SCAN", "program": "dft", "energy_above_hull_meV_per_atom": 40, "magnetic_order": "antiferromagnetic"}, "notes_on_the_results": {"notes": ["In the calculated order, spins are parallel out to 2.54 Å, and opposed in 2/3 of the Co–Co pairs at 2.68 Å and in none at 3.54 Å. The real crystal's pattern can be another.", "It isn't an altermagnet, since a translation takes one spin's atoms to the other's, which makes the two spins' bands the same at every k-point. Of the orders that were searched, the best altermagnet lies 21 meV per Co higher. That compares the best order of each sort on the structure and k-points of the search's rougher runs, and so leaves out what each gains by relaxing.", "The remaining notes are on the crystal's structure and ground state.", "Another structure of this formula, one from the Materials Project in space group P6_3mc, lies 10 meV per atom below the crystal.", "In its magnetic order, a distortion strains the crystal by up to 0.3% and shifts atoms by up to 0.02 Å, which is averaged out in the structure that is given."]}}